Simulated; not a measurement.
{"formula": "Hf6IrAl2", "space_group": "P-62m", "property": "Mössbauer parameters", "of": {"nucleus": "193Ir"}, "method": {"name": "r²SCAN", "program": "dft", "known_error": "These runs use's own PAW data, which differ from the ground state's."}, "notes": ["Spin–orbit coupling is left out, which can move the gradients at and beside Hf and Ir. In our tests it moved some heavy elements' by next to nothing, and Bi's in Bi₂Se₃ by over half."], "values": {"sites": {"Ir": {"isomer_shift_mm_per_s": 2.5, "quadrupole_splitting_mm_per_s": 7.81, "Vzz_1e21_V_per_m2": 50.6, "asymmetry": 0, "Vzz_axis": "along c"}}}, "structure": {"cell": {"a": 7.918, "c": 3.325}, "sites": [["Hf", "3f", 0.3973, 0, 0], ["Hf", "3g", 0.7373, 0, 0.5], ["Ir", "1a", 0, 0, 0], ["Al", "2d", "1/3", "2/3", 0.5]], "relaxed_in": "r²SCAN", "starting_structure": "a calculated one from the Alexandria database"}, "ground_state": {"method": "r²SCAN", "program": "dft", "energy_above_hull_meV_per_atom": 12, "magnetic_order": "none"}, "notes_on_the_results": {"notes": ["The parameters are for atoms at rest. Velocities are for the γ ray of 73 keV. The splitting has the sign of eQVzz, for the ground level's tabulated quadrupole moment Q of +751 mb (Stone, IAEA, INDC(NDS)-0833, 2021).", "By Löwdin's projections in the DFT code, Ir's d orbitals hold 7.92 electrons, and dxy + dx²−y² − (dxz + dyz)/2 − dz² is −0.03, with z along the axis of Vzz. These counts move charge from anions to cations, so they compare only between sites with like neighbours, and to about 0.03 electron. A positive imbalance makes Vzz more positive, but uneven p orbitals, which aren't counted, often outweigh it.", "The isomer shift is against Ir metal, from the density at the nucleus by a straight line that is fitted to the measured shifts of 7 sites. So few sites make the known error itself unsure, and five of them are complex ions, which we calculated in salts of our own choice."]}, "run_times": {"this_property": ["r²SCAN single point with electric field gradients (9 atoms, 3,025 k-points): 97 s on 4 vCPUs (Intel Xeon).", "r²SCAN single point with electric field gradients on a coarser k-mesh as a check (9 atoms, 1,216 k-points): 76 s on 4 vCPUs (Intel Xeon).", "r²SCAN single point (9 atoms, 735 k-points): 63 s on 4 vCPUs (AMD EPYC).", "Together these used 16 vCPU-minutes."]}}